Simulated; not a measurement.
{"formula": "PdAu8Sn2", "space_group": "Immm", "property": "band gap", "method": {"name": "HSE06, without phonons or spin–orbit coupling", "program": "dft", "known_error": "In our tests HSE06 closed several narrow gaps, of up to 0.3 eV, and an optical one of 0.75 eV. A zero can also be false where the real crystal has a lower symmetry."}, "structure": {"cell": {"a": 4.154, "b": 8.473, "c": 11.908}, "sites": [["Pd", "2a", 0, 0, 0], ["Au", "4h", 0, 0.2601, 0.5], ["Au", "4j", 0.5, 0, 0.1741], ["Au", "8l", 0, 0.2501, 0.1597], ["Sn", "4i", 0, 0, 0.3478]], "relaxed_in": "r²SCAN", "starting_structure": "a calculated one from the Alexandria database"}, "values": {"band_gap_eV": 0.0, "band_gap_with_spin_orbit_eV": null}, "ground_state": {"method": "r²SCAN", "program": "dft", "energy_above_hull_meV_per_atom": 76, "band_gap_eV": 0.0, "band_gap_with_spin_orbit_eV": 0.0, "magnetic_order": "none"}, "notes_on_the_results": {"notes": ["HSE06 with spin–orbit coupling wasn't run, since so plain a metal would have no gap with it either."]}, "run_times": {"this_property": ["HSE06 single point with band energies (11 atoms, 135 k-points, bands at 10 k-points): 51 s on 16 vCPUs (AMD EPYC)."]}}